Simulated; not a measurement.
{"formula": "VN3S2Cl2", "space_group": "P-1", "property": "effective masses", "method": {"name": "r²SCAN+rVV10 without spin–orbit coupling or phonons, as the bare bands' conductivity masses, averaged over each edge's carriers at 300 K", "program": "The DFT code and BoltzTraP2 26.3.1"}, "notes": ["A carrier's mass is the harmonic mean over directions.", "The distance to the next band is the least at one k-point, among the states within 0.1 eV of the edge.", "Coordinates of k are in the reciprocal axes of the conventional cell."], "caution": "Some of these results are doubtful; see the notes after them.", "values": {"electron_mass_mₑ": 5.6, "electron_masses_by_direction_mₑ": {"at 12° from a": 3.2, "at 20° from [111]": 6.2, "at 12° from [01−1]": 16}, "electron_density_of_states_mass_mₑ": 6.0, "effective_density_of_conduction_states_at_300_K_per_cm3": 3.7e+20, "conduction_bottom_at": "zone-boundary point k = (0.5, 0, −0.5)", "distance_to_the_next_conduction_band_eV": 0.0, "hole_mass_mₑ": 4.3, "hole_masses_by_direction_mₑ": {"at 7° from [011]": 2.7, "at 21° from [1−11]": 5.4, "at 19° from [11−1]": 7.2}, "hole_density_of_states_mass_mₑ": 4.3, "effective_density_of_valence_states_at_300_K_per_cm3": 2.2e+20, "valence_top_at": "zone-boundary point k = (0.5, 0, 0)", "distance_to_the_next_valence_band_eV": 0.36}, "structure": {"cell": {"a": 5.635, "b": 6.852, "c": 7.698, "alpha": 95.36, "beta": 98.79, "gamma": 96.97}, "sites": [["V", "2i", 0.2362, 0.1533, 0.4793], ["N", "2i", 0.0113, 0.741, 0.928], ["N", "2i", 0.0663, 0.9232, 0.6441], ["N", "2i", 0.3426, 0.3051, 0.3365], ["S", "2i", 0.1845, 0.879, 0.8341], ["S", "2i", 0.26, 0.3641, 0.1457], ["Cl", "2i", 0.1826, 0.3814, 0.6927], ["Cl", "2i", 0.3788, 0.8718, 0.3272]], "relaxed_in": "r²SCAN+rVV10", "starting_structure": "a measured one from the Crystallography Open Database"}, "ground_state": {"method": "r²SCAN+rVV10", "program": "dft", "energy_above_hull_meV_per_atom": 322, "magnetic_order": "none"}, "notes_on_the_results": {"notes": ["The gap of these bands, 0.80 eV, is well under HSE06's with spin–orbit coupling, 1.57, so their edges may be other states than the real ones, or have other shapes.", "The remaining notes are on the crystal's structure and ground state.", "At its size, the gap in r²SCAN+rVV10 is typically 20 to 40% too narrow, by our tests, and can be under half the real one."], "on_the_method": {"known_error": "We have no test on bands as narrow as its electrons' and holes', whose masses depend strongly on the functional, and whose real carriers often hop as small polarons."}}, "run_times": {"this_property": ["r²SCAN+rVV10 single point with band energies, 5 runs (16 atoms, 90 k-points): from 11 s (bands at 98 k-points) to 18 s (bands at 320 k-points) on 16 vCPUs (AMD EPYC), summing to 69 s.", "BoltzTraP2, band interpolation and Boltzmann transport (16 atoms, 4 bands, 385 irreducible k-points): 6 s on 4 vCPUs (AMD EPYC).", "Together these used 19 vCPU-minutes."]}}